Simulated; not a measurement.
{"formula": "Sr2Pt4Ga3Sb", "space_group": "P-4m2", "property": "electric field gradients and quadrupole couplings", "method": {"name": "r²SCAN", "program": "dft", "known_error": "These runs use's own PAW data, which differ from the ground state's."}, "notes": ["The gradients are for atoms at rest. Vzz is the tensor's principal value of largest size. A coupling is the size of eQVzz/h, for the isotope's tabulated quadrupole moment Q (Stone, IAEA, INDC(NDS)-0833, 2021). A site's number counts its element's sites in the structure's order.", "Spin–orbit coupling is left out, which can move the gradients at and beside Pt and Sb. In our tests it moved some heavy elements' by next to nothing, and Bi's in Bi₂Se₃ by over half."], "caution": "Some of these results are doubtful; see the notes after them.", "values": {"sites": {"Sr": {"Vzz_1e21_V_per_m2": 1.45, "asymmetry": 0.94, "isotope": "87Sr", "quadrupole_coupling_size_MHz": 10.7, "highest_NQR_line_MHz": 1.65}, "Pt1": {"Vzz_1e21_V_per_m2": 23.1, "asymmetry": 0.0, "Vzz_axis": "along c"}, "Pt2": {"Vzz_1e21_V_per_m2": 22.5, "asymmetry": 0.0, "Vzz_axis": "along c"}, "Pt3": {"Vzz_1e21_V_per_m2": 17.7, "asymmetry": 0.05, "Vzz_axis": "at right angles to c"}, "Ga1": {"Vzz_1e21_V_per_m2": -3.32, "asymmetry": 0.0, "isotope": "69Ga", "quadrupole_coupling_size_MHz": 13.7, "highest_NQR_line_MHz": 6.87}, "Ga2": {"Vzz_1e21_V_per_m2": -4.33, "asymmetry": 0.04, "isotope": "69Ga", "quadrupole_coupling_size_MHz": 17.9, "highest_NQR_line_MHz": 8.95}, "Sb": {"Vzz_1e21_V_per_m2": -11.6, "asymmetry": 0.0, "isotope": "121Sb", "quadrupole_coupling_size_MHz": 152, "highest_NQR_line_MHz": 45.7}}}, "structure": {"cell": {"a": 4.512, "c": 10.126}, "sites": [["Sr", "2g", 0, 0.5, 0.2406], ["Pt", "1a", 0, 0, 0], ["Pt", "1b", 0.5, 0.5, 0], ["Pt", "2g", 0, 0.5, 0.6341], ["Ga", "1c", 0.5, 0.5, 0.5], ["Ga", "2g", 0, 0.5, 0.8823], ["Sb", "1d", 0, 0, 0.5]], "relaxed_in": "r²SCAN", "starting_structure": "a calculated one from the Alexandria database"}, "ground_state": {"method": "r²SCAN", "program": "dft", "energy_above_hull_meV_per_atom": 34, "magnetic_order": "none"}, "notes_on_the_results": {"notes": ["By Löwdin's projections in the DFT code, Pt1's d orbitals hold 9.08 electrons, and dxy + dx²−y² − (dxz + dyz)/2 − dz² is −0.10, with z along the axis of Vzz; Pt2's d orbitals hold 9.08 electrons, and dxy + dx²−y² − (dxz + dyz)/2 − dz² is −0.10, with z along the axis of Vzz; Pt3's d orbitals hold 9.04 electrons, and dxy + dx²−y² − (dxz + dyz)/2 − dz² is +0.03, with z along the axis of Vzz. These counts move charge from anions to cations, so they compare only between sites with like neighbours, and to about 0.03 electron. A positive imbalance makes Vzz more positive, but uneven p orbitals, which aren't counted, often outweigh it.", "The gradient at Pt1, Pt2 and Pt3 is what is left of large parts that cancel.", "At Sr, Ga1, Ga2 and Sb, a coarser mesh of k-points may change the gradient by up to a quarter, or by 0.04 × 10²¹ V/m² where it is small.", "We haven't compared a gradient at Pt1, Pt2 and Pt3 with measurement, so the known error doesn't cover it.", "Where the asymmetry is near 1, Vzz's sign and axis say little."]}, "run_times": {"this_property": ["r²SCAN single point with electric field gradients (10 atoms, 1,960 k-points): 68 s on 4 vCPUs (Intel Xeon).", "r²SCAN single point with electric field gradients on a coarser k-mesh as a check (10 atoms, 968 k-points): 95 s on 4 vCPUs (Intel Xeon).", "r²SCAN single point (10 atoms, 432 k-points): 41 s on 4 vCPUs (AMD EPYC).", "Together these used 14 vCPU-minutes."]}}